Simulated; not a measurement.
{"formula": "AuRhBr4", "space_group": "C2/c", "property": "Bader charges", "method": {"name": "r²SCAN+rVV10, with Bader's analysis of the density", "program": "our DFT code", "known_error": "In our tests on over 100 crystals, our DFT code's and VASP's mean charges of an element differed by 0.01 e in the median, and by about 0.3 e at most, in perchlorates, where our DFT code's match a calculation with all the electrons."}, "notes": ["A Bader charge is not an oxidation state: in a salt it's usually smaller, and in an alloy it also counts how the atoms share the space.", "Our own script averages the atoms' charges, and gives any maximum of the density on a bond between two like atoms of a non-metal or metalloid to those atoms.", "The values leave out spin–orbit coupling.", "The remaining notes are on the crystal's structure and ground state.", "In our tests on compounds of Rh, Ir, Pd, Pt or Au with oxygen or a halogen, the gap in r²SCAN+rVV10 was typically 30 to 50% narrower than HSE06's, which may itself be too wide."], "values": {"mean_charges_e": {"Au": 0.24, "Rh": 0.7, "Br": -0.23}, "mean_basin_volumes_Å3": {"Au": 31.8, "Rh": 14.6, "Br": 31.5}}, "structure": {"cell": {"a": 6.65, "b": 17.621, "c": 6.297, "beta": 96.2}, "sites": [["Au", "4e", 0, 0.1581, 0.25], ["Rh", "4e", 0, 0.552, 0.25], ["Br", "8f", 0.2125, 0.453, 0.449], ["Br", "8f", 0.2072, 0.3457, 0.9426]], "relaxed_in": "r²SCAN+rVV10", "starting_structure": "a calculated one from the Alexandria database"}, "ground_state": {"method": "r²SCAN+rVV10", "program": "our DFT code", "energy_above_hull_meV_per_atom": 78, "magnetic_order": "none"}, "notes_on_the_results": {"notes": ["The basins leave out 6% of the cell, where the density is under 0.001 electrons per bohr³."]}, "run_times": {"this_property": ["Our DFT code, r²SCAN+rVV10 single point with Bader charges (12 atoms, 108 k-points): 16 s on 16 vCPUs (Intel Xeon)."]}}